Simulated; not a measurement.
{"formula": "Ba6Bi2P", "space_group": "P2_1/c", "property": "band gap", "method": {"name": "HSE06, without phonons or spin–orbit coupling", "program": "dft", "known_error": "In our tests HSE06 closed several narrow gaps, of up to 0.3 eV, and an optical one of 0.75 eV. A zero can also be false where the real crystal has a lower symmetry."}, "caution": "The crystal's structure or ground state is in some doubt; see the notes after the results.", "values": {"band_gap_eV": 0.0}, "structure": {"cell": {"a": 7.817, "b": 9.576, "c": 13.361, "beta": 123.98}, "sites": [["Ba", "4e", 0.1407, 0.0367, 0.2628], ["Ba", "4e", 0.2049, 0.7014, 0.057], ["Ba", "4e", 0.3928, 0.162, 0.0601], ["Bi", "4e", 0.3004, 0.1129, 0.7416], ["P", "2a", 0, 0, 0]], "relaxed_in": "r²SCAN+rVV10", "starting_structure": "a calculated one from the Alexandria database"}, "ground_state": {"method": "r²SCAN+rVV10", "program": "dft", "energy_above_hull_meV_per_atom": 51, "band_gap_eV": 0.0, "band_gap_with_spin_orbit_eV": 0.0, "magnetic_order": "ferromagnetic", "kind_of_order_is_decided_in_this_method": false}, "notes_on_the_results": {"notes": ["The valence and conduction bands overlap, by at least 0.60 eV.", "It isn't counted as a half-metal in HSE06: the majority spin has a gap of 0.05 eV, but the Fermi level lies at or beyond its lower edge.", "The remaining notes are on the crystal's structure and ground state.", "The magnetic order is undecided, since the lowest states are too close to rank with confidence. DFT often gives a metal weak moments that the real one lacks, so this one's may not be real."]}, "run_times": {"this_property": ["HSE06 single point with band energies (18 atoms, 12 k-points, bands at 10 k-points, spin-polarised): 65 s on 32 vCPUs (AMD EPYC)."]}}